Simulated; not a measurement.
{"formula": "NaGdMgWO6", "space_group": "P2_1", "property": "lattice thermal conductivity", "of": {"temperature_K": 600}, "method": {"name": "the phonons' Boltzmann equation with three-phonon, four-phonon and isotope scattering but none by spins, and wave-like tunnelling between branches, on forces from r²SCAN", "program": "The DFT code, phono3py 4.13 and FourPhonon 1.3, with our own scripts for the force constants", "known_error": "In our test of r²SCAN near 300 K on 7 crystals with such strongly damped phonons, it was typically a factor of 1.4 from the measured value, and mostly too low. None of those was a metal or a magnet, or held hydrogen."}, "notes": ["The crystal is taken as perfectly ordered, and any mixing of its elements on one kind of site, as in a solid solution, would usually lower the conductivity, and greatly if their masses differ widely.", "The conductivity is a mean over directions, for the perfect lattice as it is at 0 K, whether or not that survives to this temperature.", "The force constants were fitted to the forces in 142 randomly displaced supercells, with Born charges found by perturbation theory with PBEsol+U, on the crystal as relaxed in that, with a U of 6.2 eV on W.", "The forces are those of the antiferromagnetic state that was calculated, at 0 K. Heat that the spins carry is left out, and so is their scattering of phonons. That scattering would lower the lattice's part, above all where the spins are disordered. In our test at 300 K, MnF₂, MnO and MnTe, and NiO and Fe₂O₃ with a U, came out at 0.7 to 1.4 times their measured conductivities, but Cr₂O₃ at 3.4 times.", "The strongest bonds set the cubic forces' share, which says little of a loosely held atom.", "The carriers' medians are weighted by the heat that each mode carries, and that of the free path needn't be the product of the other two. These medians follow whichever modes still carry the heat, so more scattering can raise them.", "Branches are counted from the lowest at each wavevector.", "The phonons' mesh has 315 wavevectors, and a listed mode's share of the heat is that of all its equivalent wavevectors together. The modes nearest Γ also stand for the longer waves that the mesh misses, so their shares, and those of the lowest frequencies, depend on the mesh.", "Tunnelling between branches is in the conductivity, and is left out of the shares of the heat and of the medians.", "The heat capacity and the diffusivity too are the vibrations' alone.", "Wavevectors q are in the reciprocal axes of the conventional cell.", "The values leave out spin–orbit coupling.", "The remaining notes are on the crystal's structure and ground state.", "In a wide-gap oxide of Ti, V, Nb, Ta, Mo or W, the gap in r²SCAN is typically 0 to 15% below the measured edge of absorption, by our tests.", "r²SCAN can choose the wrong magnetic order, or give one to a crystal that really has none."], "caution": "Some of these results are doubtful; see the notes after them.", "values": {"conductivity_W_per_m_K": 2.2, "conductivity_by_axis_W_per_m_K": {"a": 2.3, "b": 2.4, "c": 2.0}, "isotopically_pure_conductivity_W_per_m_K": 2.2, "conductivity_in_100_nm_grains_W_per_m_K": 1.9, "conductivity_by_axis_within_one_100_nm_grain_W_per_m_K": {"a": 1.9, "b": 2.0, "c": 1.7}, "frequency_below_which_heat_is_carried_in_100_nm_grains_cm-1": {"50%": 60, "90%": 267}, "percent_of_heat_by_the_lowest_three_branches_in_100_nm_grains": 81, "lattice_thermal_diffusivity_mm2_per_s": 0.67, "isochoric_heat_capacity_MJ_per_m3_K": 3.32, "heat_carriers": {"median_free_path_nm": 23, "median_speed_km_per_s": 2.9, "median_lifetime_ps": 7.0, "percent_of_heat_capacity_that_carries_half_the_heat": 0.34}, "frequency_below_which_heat_is_carried_cm-1": {"50%": 53, "90%": 157}, "percent_of_heat_by_frequency_cm-1": {"0 to 50": 48, "50 to 100": 39, "100 to 150": 3, "150 to 200": 2, "200 to 250": 1, "250 to 300": 1, "300 to 350": 1, "350 to 400": 1, "over 400": 5}, "percent_of_heat_by_branch": {"1": 29, "2": 31, "3": 26, "4": 1, "5": 1, "6": 1, "7 to 60": 13}, "modes_that_carry_the_most_heat": [{"branch": 3, "at": "q = (1/9, 0, 0)", "equivalent_wavevectors": 2, "frequency_cm-1": 40, "speed_km_per_s": 5.5, "lifetime_ps": 15, "percent_of_heat": 4.7}, {"branch": 1, "at": "q = (0, 0, 1/5)", "equivalent_wavevectors": 2, "frequency_cm-1": 27, "speed_km_per_s": 3.1, "lifetime_ps": 23, "percent_of_heat": 3.3}, {"branch": 2, "at": "q = (1/9, 1/7, 0)", "equivalent_wavevectors": 4, "frequency_cm-1": 36, "speed_km_per_s": 3.2, "lifetime_ps": 14, "percent_of_heat": 3.2}, {"branch": 1, "at": "q = (1/9, 1/7, 0)", "equivalent_wavevectors": 4, "frequency_cm-1": 34, "speed_km_per_s": 2.8, "lifetime_ps": 18, "percent_of_heat": 3.2}, {"branch": 3, "at": "q = (0, 1/7, 0)", "equivalent_wavevectors": 2, "frequency_cm-1": 48, "speed_km_per_s": 5.1, "lifetime_ps": 8.4, "percent_of_heat": 3.2}, {"branch": 2, "at": "q = (0, 0, 1/5)", "equivalent_wavevectors": 2, "frequency_cm-1": 29, "speed_km_per_s": 3.1, "lifetime_ps": 24, "percent_of_heat": 3.1}, {"branch": 3, "at": "q = (0, 0, 1/5)", "equivalent_wavevectors": 2, "frequency_cm-1": 48, "speed_km_per_s": 5.3, "lifetime_ps": 7.7, "percent_of_heat": 3.0}, {"branch": 3, "at": "q = (1/9, 1/7, 0)", "equivalent_wavevectors": 4, "frequency_cm-1": 63, "speed_km_per_s": 5.0, "lifetime_ps": 4.7, "percent_of_heat": 2.7}], "heat_capacity_weighted_anharmonic_linewidth_percent_of_frequency": 5.6, "cubic_forces_at_classical_thermal_displacements_percent_of_harmonic": 21, "four_phonon_percent_of_heat_carrying_phonons_scattering": 8, "tunnelling_percent_of_conductivity": 29}, "structure": {"cell": {"a": 5.378, "b": 5.506, "c": 7.813, "beta": 90.31}, "sites": [["Na", "2a", 0.2467, 0, 0.001], ["Gd", "2a", 0.2618, 0.0876, 0.5005], ["Mg", "2a", 0.2504, 0.5377, 0.7537], ["W", "2a", 0.2409, 0.5318, 0.2348], ["O", "2a", 0.0465, 0.217, 0.7784], ["O", "2a", 0.0699, 0.2359, 0.2174], ["O", "2a", 0.1552, 0.5037, 0.4949], ["O", "2a", 0.3272, 0.5586, 0.011], ["O", "2a", 0.4466, 0.8073, 0.3087], ["O", "2a", 0.4699, 0.8311, 0.6914]], "relaxed_in": "r²SCAN", "starting_structure": "a calculated one from the Open Quantum Materials Database"}, "ground_state": {"method": "r²SCAN", "program": "dft", "energy_above_hull_meV_per_atom": 0, "magnetic_order": "antiferromagnetic"}, "notes_on_the_results": {"notes": ["The conductivity would be 6% higher without four-phonon scattering, and unchanged in the relaxation-time approximation.", "Our own correction for the longest sound waves, which phono3py's mesh samples poorly, gives 15% of the conductivity.", "The grains' walls are taken to scatter every phonon. The conductivity in grains includes 0.64 W/(m K) of tunnelling, which was calculated again with the walls' scattering added to the modes' widths. The values by axis within one grain include tunnelling.", "Tunnelling isn't calculated again for the mean values without four-phonon scattering and with one isotope of each element, but is held at 0.64 W/(m K).", "By the fitted force constants, the lowest optical mode at Γ is 90 cm⁻¹, moving the atoms mostly along a, with 53% of its kinetic energy on W, 27% on Gd and 11% on O; and the lowest mode of the waves that double the cell, at q = (0, 0, 1/2), is 53 cm⁻¹, moving the atoms mostly along b, with 41% of its kinetic energy on Gd, 36% on W and 18% on O. A mode can be low because its atoms are heavy, so these shares needn't show which atom is held most loosely.", "At 600 K its phonons are strongly damped. Heat then also shifts their frequencies, which is left out, and can change the value by a third or more.", "A separate calculation of its harmonic spectrum, by frozen waves, found no imaginary mode at its own wavevectors."]}, "run_times": {"this_property": ["Drawing of randomly displaced supercells: 3 s on 4 vCPUs (AMD EPYC).", "r²SCAN single point, 146 runs (spin-polarised): from 10 s (60 atoms, 6 k-points) to 56 s (100 atoms, 2×2×2 k-mesh) on 16 vCPUs (AMD EPYC), summing to 68 min.", "PBEsol+U single point (20 atoms, 36 k-points, spin-polarised): 21 s on 4 vCPUs (AMD EPYC).", "PBEsol+U single point (20 atoms, 168 k-points, spin-polarised): 28 s on 16 vCPUs (AMD EPYC).", "PBEsol+U relaxation (20 atoms, 36 k-points, spin-polarised, 6 steps): 26 s on 16 vCPUs (AMD EPYC).", "PBEsol+U single point with band energies, 3 runs (20 atoms, 168 k-points, spin-polarised): from 31 s (bands at 15 k-points) to 57 s (bands at 153 k-points) on 16 vCPUs (AMD EPYC), summing to 2.0 min.", "PBEsol+U DFPT permittivity and Born charges with their ground state (20 atoms, 36 k-points, further k-points of its own for the field's response, spin-polarised): 70 s on 16 vCPUs (AMD EPYC).", "phono3py and FourPhonon, phonon Boltzmann transport with three-phonon scattering and randomly sampled four-phonon processes, after a fit of force constants to given forces (20 atoms, 315 three-phonon q-points): 16 min on 16 vCPUs (AMD EPYC).", "Together these used 23 vCPU-hours."]}}